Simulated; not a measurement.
{"formula": "Li2PbCuF8", "space_group": "Cmmm", "property": "relaxed structure and formation energy", "method": {"name": "r²SCAN+U (U = 3 eV on Cu)", "program": "dft", "known_error": "On oxides, oxysalts and halides of mono- and divalent Cu in our tests, each left out of the fit of its elements' energies, it missed measured formation enthalpies by 0.02 eV per atom on average. Its competing phases and elements may have used any of our builds. Put on one zero, their energies agreed within 0.13 meV per atom in nine of ten, but about one magnetic run in fifty ended in another state."}, "notes": ["A learned potential took the relaxation's first steps, and DFT finished it. No distortion of lower symmetry was looked for, except any that an order of spins or orbitals brings, so the crystal may be unstable against one.", "The values with spin–orbit coupling rest on a further run, with no atom moved and the spins started along c. All the others leave it out. In our tests on four compounds of Pb, formation energies lay 0.12 eV per atom below measured enthalpies on average without the coupling, and 0.03 below with it.", "The hull is built from a list of measured and predicted phases of these elements, in the same method. Most of those were relaxed by a learned potential and then loosely by DFT, which in a few left the potential's cell as it was.", "The energies of the metals with a U, and of O₂, F₂ and Cl₂, each have a shift that is fitted to measured formation enthalpies.", "A label such as F1 counts that element's sites, in the structure's order.", "The formation energy is relative to bcc Li, fcc Pb, Cu's fitted energy and F₂'s fitted energy.", "Our list of phases has no other structure of this formula, so none was compared.", "Its gap is called direct or indirect in the zone of the magnetic cell, which is twice as large as the crystal's primitive cell and folds its bands.", "In our tests on five chlorides and bromides, the gap in r²SCAN with a U was up to 1.5 eV too narrow. We have tested no fluoride, whose gap may be several eV too narrow.", "r²SCAN+U can choose the wrong magnetic order, or give one to a crystal that really has none.", "Where Cu is beyond divalent, the gap and the moments can be false: r²SCAN with a U gave both to LaCuO₃, whose films are paramagnetic metals (Wang et al., arXiv:2504.07369, 2025)."], "caution": "Some of these results are doubtful; see the notes after them.", "values": {"formation_energy_eV_per_atom": -2.408, "energy_above_hull_meV_per_atom": 49, "band_gap_eV": 2.51, "gap_is_direct": false, "least_direct_gap_eV": 2.55, "density_g_per_cm3": 5.13, "volume_Å3_per_atom": 11.78, "magnetic_order": "antiferromagnetic", "kind_of_order_is_decided_in_this_method": true, "net_moment_μB_per_formula_unit": 0.0, "formation_energy_with_spin_orbit_eV_per_atom": -2.384, "band_gap_with_spin_orbit_eV": 2.53, "dimensions_of_bonding": 3, "is_polar": false, "nearest_neighbours_Å": {"Cu–F": 1.86, "Li–F": 1.97, "Pb–F": 2.03}, "neighbours": {"Li": "6 F (2 at 1.97, 2 at 2.00 and 2 at 2.22 Å) [LiF₆ octahedron, uneven bonds, angles 66 to 102°]", "Pb": "6 F (2 at 2.03 and 4 at 2.10 Å) [PbF₆ octahedron, angles 80 to 100°]", "Cu": "6 F (2 at 1.86 and 4 at 2.14 Å, the nearest two 180° apart) [CuF₆ octahedron, uneven bonds, angles 78 to 102°]", "F1": "1 Pb at 2.03 Å and 2 Li at 2.22 Å", "F2": "1 Cu at 1.86 Å and 2 Li at 1.97 Å", "F3": "1 Li at 2.00 Å, 1 Pb at 2.10 Å and 1 Cu at 2.14 Å"}, "shortest_distances_of_other_pairs_Å": {"Li–Li": 2.81, "Pb–Cu": 3.27, "Li–Cu": 3.54, "Li–Pb": 3.74}, "lowest_mixture_of_other_formulas": [{"formula": "Li2PbF6", "space_group": "P-31m", "share_of_atoms": 0.75, "formation_energy_eV_per_atom": -2.65, "structure_is_by_analogy": true}, {"formula": "CuF2", "space_group": "P2_1/c", "share_of_atoms": 0.25, "formation_energy_eV_per_atom": -1.878, "structure_is_from": "the Materials Project"}], "energy_above_that_mixture_meV_per_atom": 49}, "structure": {"cell": {"a": 6.488, "b": 6.669, "c": 6.533}, "sites": [["Li", "4k", 0, 0, 0.2847], ["Pb", "2b", 0.5, 0, 0], ["Cu", "2c", 0.5, 0, 0.5], ["F", "4g", 0.187, 0, 0], ["F", "4h", 0.2126, 0, 0.5], ["F", "8n", 0, 0.2973, 0.246]], "relaxed_in": "r²SCAN+U (U = 3 eV on Cu)", "before_relaxation": {"source": "a calculated one from the Alexandria database", "space_group": "C2/m", "cell": {"a": 6.898, "b": 6.588, "c": 6.631, "beta": 92.35}, "sites": [["Li", "4i", 0.4953, 0, 0.72], ["Pb", "2a", 0, 0, 0], ["Cu", "2c", 0, 0, 0.5], ["F", "4g", 0, 0.314, 0], ["F", "4h", 0, 0.287, 0.5], ["F", "4i", 0.1895, 0, 0.747], ["F", "4i", 0.2119, 0, 0.2369]]}}, "notes_on_the_results": {"notes": ["The lowest orders that were compared lie within 1 meV per magnetic atom of each other, so in this method the crystal would order only below about 10 K, if at all, unless other pairs of spins couple more strongly.", "The crystal's relaxation began in space group C2/m with 12 atoms in the primitive cell, and ended within 0.03 Å of the higher symmetry of space group Cmmm.", "Through its 6 F, Li shares edges with 2 Li, and corners with 4 Pb and 4 Cu. Through its 6 F, Pb shares edges with 2 Cu, and corners with 8 Li. Through its 6 F, Cu shares edges with 2 Pb, and corners with 8 Li.", "Occupations of the d shells' natural orbitals, out of 1 for each spin, with U = 3 eV on Cu: Cu, majority 1.00 × 2, 0.99 × 3 and minority 1.00 × 3, 0.99, 0.20.", "The electrons with a U may settle in several states, and this is the lowest that a search found in this cell."]}, "run_times": {"relaxation_and_ground_state": ["The learned potential PET-MAD, first guess at the structure, which DFT may not use (12 atoms): 15 s on 4 vCPUs (Intel Xeon).", "r²SCAN+U single point, 13 runs: from 7 s (12 atoms, 64 k-points, spin-polarised) to 33 s (24 atoms, 32 k-points, spin-polarised, light settings) on 4 vCPUs, summing to 3.0 min.", "r²SCAN+U single point (24 atoms, 128 k-points, spin-polarised): 38 s on 16 vCPUs (Intel Xeon).", "r²SCAN+U search for the lowest filling of the orbitals, 2 runs (spin-polarised, light settings): 12 s (24 atoms, 12 k-points) and 16 s (12 atoms, 30 k-points) on 4 vCPUs.", "r²SCAN+U relaxation, 2 runs (spin-polarised, 9 steps): 8 s (12 atoms, 64 k-points) and 49 s (24 atoms, 36 k-points) on 16 vCPUs.", "r²SCAN+U single point with band energies, 3 runs (24 atoms, spin-polarised): from 4 s (24 k-points, bands at 11 k-points) to 73 s (128 k-points, bands at 93 k-points) on 16 vCPUs, summing to 1.7 min.", "r²SCAN+U+SOC single point with band energies (24 atoms, 24 k-points, bands at 11 k-points): 35 s on 16 vCPUs (Intel Xeon).", "Together these used 76 vCPU-minutes."]}}